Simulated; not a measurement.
{"material": "Os on 6H-SiC(000-1)", "family": "contacts to silicon carbide", "design": {"semiconductor": "6H-SiC", "face": "(000-1)", "contact": "Os"}, "name": "Os on 6H-SiC(000-1)", "semiconductor": "6H-SiC", "semiconductor_face": "(000-1)", "contact": "Os", "contact_structure": "hcp", "contact_space_group": "P6_3/mmc", "spin": "none, so any magnetic order is left out", "terminating_element": null, "segregated_element": null, "method": "Periodic cells of alternating semiconductor and contact, each with two interfaces and its own orientation of the contact, which takes the strain. The learned potential PET-MAD chose each cell's endings and arrangement. Our DFT code then relaxed all but the semiconductor's middle in r²SCAN (PAW, 480 eV). A barrier joins r²SCAN's Fermi level to the bulk's HSE06 band edges through the electrostatic potential in that middle, with spin–orbit coupling in the valence edge. It is the named face's, and the interface energy is the mean of that face's and the opposite one's. The interface energy is against the bulk semiconductor and the strained contact, whose strain energy is the learned potential's, at the chemical potentials given, and against the pure element for any added atoms. A relaxation has settled once its forces are under 0.12 eV/Å and the next step promises under 0.03 eV, or once they are under 0.35 eV/Å and two steps have gained under 0.03 eV.", "check_against_measurements": {"summary": "This method failed its comparison with measurements on such contacts. Against 8 published barriers of cleanly laid or reacted contacts on bare 6H-SiC, it was 0.39 eV off (root mean square), and 0.18 eV too high on average. Seven more, on oxygen-covered 3C-SiC, were 0.71 eV too low. Over all 15, the difference between two contacts was 0.51 eV off, which is worse than the 0.41 eV of predicting none, and had the right sign in only 12 of 23 pairs that differ by 0.2 eV or more. Most compounds, and interface energies, are unchecked. The calculated gaps are 0.11 to 0.14 eV under the measured ones in Hara's thesis (Kyoto University). So these values are this method's, and aren't known to be a real contact's.", "properties": {}}, "notes": ["on this polar face the barrier is rough, as the potential's slope in the semiconductor's middle is followed in a straight line to the face", "every interface is clean and at 0 K; the search lets the outer 3 to 4 Å of each crystal mix, which for a reactive metal can take up most or all of the contact, as that may be only 11 Å thick", "the search is short and can miss the lowest arrangement, and the barriers have no image lowering or band bending", "the k-mesh is shifted to leave out the zone's centre, so states at a band's very edge aren't sampled; a negative barrier means that the Fermi level lies in the band, and its size is rough", "VASP supplied the band edges' small steps from the k-mesh to the true extrema, and the spin–orbit shift", "the search could add or remove outer atoms, so the element that meets the contact needn't be the one that usually ends this face"], "electron_barrier_eV": 0.89, "hole_barrier_eV": 2.02, "hse06_band_gap_eV": 2.91, "interface_energy_J_per_m2": 2.01, "values_are": "means over the cells", "cells_without_a_result": 0, "barrier_standard_error_eV": 0.19, "barrier_standard_error_is": "from the 0.27 eV by which such a contact's cells usually scatter", "chemical_potentials_against_the_elements_eV": {"Si": -0.36, "C": -0.36, "Os": 0.0}, "cells": [{"contact_face": "(0001)", "contact_strains_percent": [-0.9, -0.9], "area_angstrom2": 57.4, "formula": "C56Os72Si62", "electron_barrier_eV": 0.89, "hole_barrier_eV": 2.02, "interface_energy_J_per_m2": 2.07, "rough_electron_barrier_at_the_opposite_face_eV": 1.83, "k_mesh": [4, 4, 1], "largest_force_eV_per_angstrom": 0.051, "relaxation_settled": true, "thickest_mixed_layer_angstrom": 0.0, "contact_atoms": 72, "contact_atoms_over_3.6_angstrom_from_the_semiconductors": 54, "structure_from_the_learned_potential": {"lattice_angstrom": [[6.153, 5.329, 0.0], [-7.692, 2.664, 0.0], [4.61, 1.482, 39.52]], "species": ["Os", "Os", "Os", "Os", "Os", "Os", "Os", "Os", "Os", "Os", "Os", "Os", "Os", "Os", "Os", "Os", "Os", "Os", "Si", "Si", "Si", "Si", "Si", "Si", "Si", "C", "C", "C", "C", "C", "C", "C", "Si", "Si", "Si", "Si", "Si", "Si", "Si", "C", "C", "C", "C", "C", "C", "C", "Si", "Si", "Si", "Si", "Si", "Si", "Si", "C", "C", "C", "C", "C", "C", "C", "Si", "Si", "Si", "Si", "Si", "Si", "Si", "C", "C", "C", "C", "C", "C", "C", "Si", "Si", "Si", "Si", "Si", "Si", "Si", "C", "C", "C", "C", "C", "C", "C", "Si", "Si", "Si", "Si", "Si", "Si", "Si", "C", "C", "C", "C", "C", "C", "C", "Si", "Si", "Si", "Si", "Si", "Si", "Si", "C", "C", "C", "C", "C", "C", "C", "Si", "Si", "Si", "Si", "Si", "Si", "Si", "C", "C", "C", "C", "C", "C", "C", "Si", "Si", "Si", "Si", "Si", "Si", "Os", "Os", "Os", "Os", "Os", "Os", "Os", "Os", "Os", "Os", "Os", "Os", "Os", "Os", "Os", "Os", "Os", "Os", "Os", "Os", "Os", "Os", "Os", "Os", "Os", "Os", "Os", "Os", "Os", "Os", "Os", "Os", "Os", "Os", "Os", "Os", "Os", "Os", "Os", "Os", "Os", "Os", "Os", "Os", "Os", "Os", "Os", "Os", "Os", "Os", "Os", "Os", "Os", "Os"], "cartesian_positions_angstrom": [[-2.564, 3.856, -14.918], [0.011, 2.96, -14.918], [-2.052, 1.179, -14.918], [-5.126, 4.738, -14.9], [2.056, 4.739, -14.9], [-3.073, 6.512, -14.898], [-0.503, 5.63, -14.882], [-4.62, 2.077, -14.882], [-7.175, 2.952, -14.882], [-0.489, 1.523, -12.792], [-1.07, 4.144, -12.792], [-3.05, 2.331, -12.793], [1.526, 3.307, -12.776], [3.644, 5.023, -12.775], [-3.623, 4.997, -12.776], [1.023, 5.922, -12.759], [-1.532, 6.814, -12.758], [-5.636, 3.251, -12.759], [-0.0, 7.109, -10.461], [4.556, 4.49, -10.44], [1.529, 4.37, -10.438], [-4.546, 4.472, -10.438], [-0.013, 1.788, -10.403], [-1.539, 4.428, -10.403], [-3.06, 1.785, -10.403], [1.53, 6.193, -9.823], [-1.558, 6.241, -9.822], [-6.126, 3.561, -9.821], [3.077, 3.556, -9.732], [-1.543, 0.9, -9.718], [-0.004, 3.546, -9.719], [-3.066, 3.556, -9.719], [1.532, 6.208, -7.9], [-1.544, 6.23, -7.9], [-6.141, 3.554, -7.899], [3.077, 3.555, -7.864], [-1.54, 0.894, -7.856], [-3.072, 3.554, -7.856], [-0.003, 3.552, -7.856], [-4.616, 2.656, -7.259], [-7.682, 2.669, -7.259], [-0.007, 5.337, -7.259], [1.541, 2.658, -7.245], [-3.071, 5.338, -7.246], [3.068, 5.333, -7.245], [-1.538, 2.666, -7.224], [-4.616, 2.663, -5.36], [-3.072, 5.333, -5.354], [-1.537, 2.666, -5.344], [-0.0, 5.333, -5.36], [0.004, 0.001, -5.36], [1.542, 2.662, -5.354], [3.074, 5.331, -5.354], [-6.152, 3.551, -4.719], [3.078, 3.553, -4.719], [-3.079, 3.554, -4.719], [-1.536, 6.22, -4.719], [-1.537, 0.886, -4.719], [0.004, 3.555, -4.719], [1.537, 6.219, -4.719], [-6.153, 3.553, -2.831], [3.077, 3.553, -2.831], [-3.077, 3.553, -2.831], [-1.538, 6.217, -2.831], [-1.538, 0.888, -2.831], [0.0, 3.553, -2.831], [1.538, 6.217, -2.831], [0.0, 1.776, -2.204], [1.538, 4.441, -2.204], [-4.615, 4.441, -2.204], [4.615, 4.441, -2.204], [-3.077, 1.776, -2.204], [-1.538, 4.441, -2.204], [0.0, 7.105, -2.204], [0.0, 1.776, -0.317], [1.538, 4.441, -0.317], [-4.615, 4.441, -0.317], [4.615, 4.441, -0.317], [-3.077, 1.776, -0.317], [-1.538, 4.441, -0.317], [0.0, 7.105, -0.317], [-4.615, 2.664, 0.307], [-3.077, 5.329, 0.307], [-1.538, 2.664, 0.307], [0.0, 5.329, 0.307], [0.0, 0.0, 0.307], [1.538, 2.664, 0.307], [3.077, 5.329, 0.307], [-4.615, 2.664, 2.2], [-3.077, 5.329, 2.2], [-1.538, 2.664, 2.2], [0.0, 5.329, 2.2], [0.0, 0.0, 2.2], [1.538, 2.664, 2.2], [3.077, 5.329, 2.2], [0.0, 1.776, 2.831], [1.538, 4.441, 2.831], [-4.615, 4.441, 2.831], [4.615, 4.441, 2.831], [-3.077, 1.776, 2.831], [-1.538, 4.441, 2.831], [0.0, 7.105, 2.831], [0.007, 1.772, 4.71], [1.536, 4.446, 4.71], [-4.62, 4.435, 4.717], [4.615, 4.439, 4.727], [-3.078, 1.781, 4.717], [-1.544, 4.434, 4.71], [0.005, 7.1, 4.717], [-6.162, 3.547, 5.339], [3.064, 3.557, 5.362], [-3.076, 3.56, 5.339], [-1.538, 6.202, 5.363], [-1.527, 0.893, 5.363], [-0.0, 3.55, 5.335], [1.545, 6.209, 5.339], [-0.0, 3.549, 7.203], [3.044, 3.569, 7.249], [-1.54, 6.176, 7.25], [-1.506, 0.903, 7.25], [1.563, 6.285, 7.235], [-6.104, 3.492, 7.236], [-3.153, 3.536, 7.237], [-4.616, 2.66, 7.82], [0.056, 5.31, 7.849], [-1.554, 2.717, 7.85], [1.498, 2.621, 7.85], [-1.512, 7.942, 7.868], [-3.132, 5.328, 7.868], [3.105, 5.372, 7.867], [-1.677, 3.024, 9.692], [0.38, 5.277, 9.693], [1.301, 2.359, 9.693], [-1.377, 7.64, 9.714], [3.3, 5.644, 9.713], [-3.465, 5.368, 9.714], [0.002, 3.554, 11.292], [4.614, 4.443, 11.294], [-2.108, 1.748, 11.59], [-0.51, 6.287, 11.593], [2.62, 2.634, 11.594], [-2.539, 4.37, 11.594], [0.566, 0.948, 11.596], [1.976, 5.349, 11.597], [-4.613, 2.667, 11.708], [-1.011, 4.74, 13.719], [-0.52, 2.088, 13.72], [1.531, 3.838, 13.721], [-3.068, 2.95, 13.747], [1.01, 6.516, 13.749], [3.585, 5.592, 13.742], [-5.632, 3.864, 13.75], [-3.556, 5.643, 13.744], [-1.568, 7.426, 13.745], [-0.522, 6.224, 15.908], [4.615, 4.444, 15.922], [-2.554, 4.444, 15.906], [2.048, 5.323, 15.906], [2.573, 2.672, 15.908], [-4.614, 2.667, 15.932], [0.0, 3.555, 15.899], [0.508, 0.898, 15.907], [-2.051, 1.769, 15.907], [-1.026, 4.74, 18.083], [-3.588, 5.626, 18.091], [-3.074, 2.963, 18.082], [1.536, 3.85, 18.084], [-5.642, 3.855, 18.083], [1.022, 6.513, 18.083], [-0.515, 2.077, 18.083], [-1.54, 7.408, 18.09], [3.586, 5.627, 18.09], [-0.515, 6.219, 20.259], [4.613, 4.444, 20.261], [-2.564, 4.442, 20.261], [2.049, 5.33, 20.26], [2.563, 2.668, 20.26], [-4.615, 2.667, 20.258], [-0.002, 3.556, 20.26], [0.511, 0.894, 20.259], [-2.052, 1.779, 20.261], [-1.03, 4.74, 22.433], [-3.59, 5.624, 22.434], [-3.078, 2.962, 22.432], [1.532, 3.852, 22.434], [-5.643, 3.849, 22.426], [1.021, 6.519, 22.426], [-0.514, 2.077, 22.433], [-1.537, 7.406, 22.427], [3.589, 5.631, 22.434]]}, "structure_relaxed_in_r2scan": {"lattice_angstrom": [[6.153, 5.329, 0.0], [-7.692, 2.664, 0.0], [4.626, 1.459, 39.486]], "species": ["Os", "Os", "Os", "Os", "Os", "Os", "Os", "Os", "Os", "Os", "Os", "Os", "Os", "Os", "Os", "Os", "Os", "Os", "Si", "Si", "Si", "Si", "Si", "Si", "Si", "C", "C", "C", "C", "C", "C", "C", "Si", "Si", "Si", "Si", "Si", "Si", "Si", "C", "C", "C", "C", "C", "C", "C", "Si", "Si", "Si", "Si", "Si", "Si", "Si", "C", "C", "C", "C", "C", "C", "C", "Si", "Si", "Si", "Si", "Si", "Si", "Si", "C", "C", "C", "C", "C", "C", "C", "Si", "Si", "Si", "Si", "Si", "Si", "Si", "C", "C", "C", "C", "C", "C", "C", "Si", "Si", "Si", "Si", "Si", "Si", "Si", "C", "C", "C", "C", "C", "C", "C", "Si", "Si", "Si", "Si", "Si", "Si", "Si", "C", "C", "C", "C", "C", "C", "C", "Si", "Si", "Si", "Si", "Si", "Si", "Si", "C", "C", "C", "C", "C", "C", "C", "Si", "Si", "Si", "Si", "Si", "Si", "Os", "Os", "Os", "Os", "Os", "Os", "Os", "Os", "Os", "Os", "Os", "Os", "Os", "Os", "Os", "Os", "Os", "Os", "Os", "Os", "Os", "Os", "Os", "Os", "Os", "Os", "Os", "Os", "Os", "Os", "Os", "Os", "Os", "Os", "Os", "Os", "Os", "Os", "Os", "Os", "Os", "Os", "Os", "Os", "Os", "Os", "Os", "Os", "Os", "Os", "Os", "Os", "Os", "Os"], "cartesian_positions_angstrom": [[-2.572, 3.883, -14.937], [-0.009, 2.98, -14.939], [-2.067, 1.208, -14.935], [-5.137, 4.759, -14.918], [2.039, 4.754, -14.917], [-3.094, 6.532, -14.916], [-0.514, 5.652, -14.89], [-4.628, 2.102, -14.89], [-7.196, 2.97, -14.893], [-0.482, 1.54, -12.812], [-1.078, 4.17, -12.811], [-3.048, 2.35, -12.815], [1.522, 3.34, -12.795], [3.646, 5.043, -12.797], [-3.642, 5.024, -12.788], [1.02, 5.946, -12.783], [-1.539, 6.834, -12.766], [-5.633, 3.284, -12.776], [-0.01, 7.096, -10.458], [4.564, 4.475, -10.428], [1.534, 4.348, -10.432], [-4.537, 4.467, -10.432], [-0.022, 1.78, -10.411], [-1.53, 4.41, -10.407], [-3.057, 1.79, -10.414], [1.536, 6.185, -9.832], [-1.557, 6.218, -9.805], [-6.131, 3.556, -9.824], [3.082, 3.547, -9.717], [-1.546, 0.891, -9.716], [-0.001, 3.532, -9.708], [-3.062, 3.55, -9.711], [1.533, 6.2, -7.902], [-1.545, 6.221, -7.89], [-6.139, 3.548, -7.899], [3.08, 3.548, -7.852], [-1.54, 0.889, -7.856], [-3.068, 3.549, -7.852], [-0.0, 3.542, -7.851], [-4.615, 2.65, -7.257], [-7.682, 2.664, -7.254], [-0.004, 5.33, -7.254], [1.544, 2.651, -7.237], [-3.07, 5.33, -7.232], [3.07, 5.327, -7.239], [-1.536, 2.659, -7.217], [-4.616, 2.658, -5.358], [-3.072, 5.33, -5.347], [-1.537, 2.662, -5.342], [0.0, 5.33, -5.357], [0.005, -0.002, -5.357], [1.542, 2.657, -5.35], [3.072, 5.328, -5.35], [-6.151, 3.548, -4.715], [3.078, 3.551, -4.714], [-3.079, 3.55, -4.714], [-1.534, 6.217, -4.714], [-1.537, 0.883, -4.715], [0.004, 3.552, -4.715], [1.537, 6.216, -4.714], [-6.153, 3.553, -2.831], [3.077, 3.553, -2.831], [-3.077, 3.553, -2.831], [-1.538, 6.217, -2.831], [-1.538, 0.888, -2.831], [0.0, 3.553, -2.831], [1.538, 6.217, -2.831], [0.0, 1.776, -2.204], [1.538, 4.441, -2.204], [-4.615, 4.441, -2.204], [4.615, 4.441, -2.204], [-3.077, 1.776, -2.204], [-1.538, 4.441, -2.204], [0.0, 7.105, -2.204], [0.0, 1.776, -0.317], [1.538, 4.441, -0.317], [-4.615, 4.441, -0.317], [4.615, 4.441, -0.317], [-3.077, 1.776, -0.317], [-1.538, 4.441, -0.317], [0.0, 7.105, -0.317], [-4.615, 2.664, 0.307], [-3.077, 5.329, 0.307], [-1.538, 2.664, 0.307], [0.0, 5.329, 0.307], [0.0, 0.0, 0.307], [1.538, 2.664, 0.307], [3.077, 5.329, 0.307], [-4.615, 2.664, 2.2], [-3.077, 5.329, 2.2], [-1.538, 2.664, 2.2], [0.0, 5.329, 2.2], [0.0, 0.0, 2.2], [1.538, 2.664, 2.2], [3.077, 5.329, 2.2], [0.0, 1.776, 2.831], [1.538, 4.441, 2.831], [-4.615, 4.441, 2.831], [4.615, 4.441, 2.831], [-3.077, 1.776, 2.831], [-1.538, 4.441, 2.831], [0.0, 7.105, 2.831], [0.007, 1.774, 4.711], [1.535, 4.448, 4.711], [-4.621, 4.438, 4.72], [4.614, 4.44, 4.729], [-3.077, 1.782, 4.72], [-1.544, 4.435, 4.711], [0.004, 7.102, 4.72], [-6.164, 3.549, 5.342], [3.062, 3.56, 5.361], [-3.076, 3.562, 5.342], [-1.539, 6.201, 5.361], [-1.525, 0.896, 5.362], [-0.001, 3.552, 5.336], [1.545, 6.211, 5.342], [-0.002, 3.552, 7.207], [3.046, 3.571, 7.244], [-1.543, 6.182, 7.245], [-1.51, 0.902, 7.246], [1.564, 6.288, 7.237], [-6.106, 3.494, 7.237], [-3.153, 3.54, 7.237], [-4.616, 2.664, 7.841], [0.053, 5.313, 7.854], [-1.554, 2.718, 7.855], [1.496, 2.625, 7.854], [-1.518, 7.944, 7.87], [-3.132, 5.334, 7.87], [3.106, 5.371, 7.871], [-1.675, 2.999, 9.692], [0.357, 5.272, 9.689], [1.312, 2.384, 9.691], [-1.398, 7.652, 9.71], [3.297, 5.622, 9.713], [-3.449, 5.381, 9.71], [-0.015, 3.551, 11.31], [4.62, 4.444, 11.315], [-2.124, 1.748, 11.591], [-0.505, 6.287, 11.588], [2.618, 2.634, 11.589], [-2.554, 4.362, 11.582], [0.58, 0.945, 11.577], [1.964, 5.348, 11.584], [-4.618, 2.666, 11.671], [-1.012, 4.745, 13.708], [-0.518, 2.078, 13.709], [1.539, 3.84, 13.716], [-3.069, 2.945, 13.728], [1.012, 6.524, 13.729], [3.588, 5.593, 13.724], [-5.618, 3.862, 13.728], [-3.551, 5.643, 13.721], [-1.56, 7.425, 13.718], [-0.524, 6.225, 15.875], [4.613, 4.442, 15.87], [-2.561, 4.442, 15.876], [2.044, 5.323, 15.876], [2.569, 2.672, 15.88], [-4.622, 2.664, 15.885], [-0.009, 3.554, 15.861], [0.506, 0.895, 15.874], [-2.056, 1.768, 15.878], [-1.01, 4.742, 18.053], [-3.575, 5.629, 18.06], [-3.066, 2.965, 18.047], [1.551, 3.85, 18.054], [-5.628, 3.853, 18.052], [1.037, 6.517, 18.053], [-0.502, 2.079, 18.055], [-1.525, 7.41, 18.062], [3.6, 5.63, 18.062], [-0.518, 6.217, 20.22], [4.612, 4.441, 20.21], [-2.567, 4.441, 20.221], [2.05, 5.328, 20.224], [2.56, 2.67, 20.226], [-4.62, 2.666, 20.218], [-0.004, 3.556, 20.22], [0.507, 0.892, 20.223], [-2.052, 1.776, 20.224], [-1.018, 4.74, 22.418], [-3.581, 5.622, 22.416], [-3.064, 2.961, 22.412], [1.548, 3.855, 22.417], [-5.627, 3.851, 22.405], [1.036, 6.52, 22.403], [-0.503, 2.079, 22.419], [-1.525, 7.404, 22.414], [3.602, 5.632, 22.416]]}}, {"contact_face": "(0001)", "contact_strains_percent": [-2.7, -2.7], "area_angstrom2": 24.6, "formula": "C27Os31Si31", "electron_barrier_eV": 0.88, "hole_barrier_eV": 2.03, "interface_energy_J_per_m2": 1.95, "rough_electron_barrier_at_the_opposite_face_eV": 1.83, "k_mesh": [6, 6, 1], "largest_force_eV_per_angstrom": 0.109, "relaxation_settled": true, "thickest_mixed_layer_angstrom": 0.6, "contact_atoms": 31, "contact_atoms_over_3.6_angstrom_from_the_semiconductors": 20, "structure_from_the_learned_potential": {"lattice_angstrom": [[4.615, 2.664, 0.0], [-4.615, 2.664, 0.0], [1.538, -0.888, 42.252]], "species": ["Os", "Os", "Os", "Os", "Os", "Os", "Os", "Os", "Si", "Si", "Si", "C", "C", "C", "Si", "Si", "Si", "C", "C", "C", "Si", "Si", "Si", "C", "C", "C", "Si", "Si", "Si", "C", "C", "C", "Si", "Si", "Si", "C", "C", "C", "Si", "Si", "Si", "C", "C", "C", "Si", "Si", "Si", "C", "C", "C", "Si", "Si", "Si", "C", "C", "C", "Si", "Si", "Si", "C", "C", "C", "Si", "Si", "Si", "Os", "Os", "Os", "Si", "Os", "Os", "Os", "Os", "Os", "Os", "Os", "Os", "Os", "Os", "Os", "Os", "Os", "Os", "Os", "Os", "Os", "Os", "Os", "Os"], "cartesian_positions_angstrom": [[0.768, 4.886, -14.969], [-1.541, 3.552, -14.968], [0.77, 2.22, -14.968], [3.076, 3.553, -14.956], [-0.004, 3.553, -12.851], [-0.002, 0.942, -12.807], [-2.356, 2.198, -12.809], [2.352, 2.195, -12.808], [3.03, 1.81, -10.428], [-0.003, 1.723, -10.426], [-3.026, 1.804, -10.425], [-0.001, 3.556, -9.872], [1.539, 0.891, -9.717], [3.077, 3.555, -9.709], [-0.0, 3.555, -7.917], [-3.077, 3.555, -7.857], [3.076, 3.554, -7.853], [0.0, 5.319, -7.246], [1.527, 2.672, -7.246], [-1.528, 2.673, -7.246], [-1.532, 2.669, -5.355], [0.001, -0.005, -5.354], [1.533, 2.668, -5.355], [1.539, 0.889, -4.72], [-1.538, 0.889, -4.721], [0.001, 3.554, -4.71], [1.538, 0.888, -2.831], [-1.538, 0.888, -2.831], [0.0, 3.553, -2.831], [0.0, 1.776, -2.204], [1.538, 4.441, -2.204], [-1.538, 4.441, -2.204], [0.0, 1.776, -0.317], [1.538, 4.441, -0.317], [-1.538, 4.441, -0.317], [-1.538, 2.664, 0.307], [0.0, 0.0, 0.307], [1.538, 2.664, 0.307], [-1.538, 2.664, 2.2], [0.0, 0.0, 2.2], [1.538, 2.664, 2.2], [0.0, 1.776, 2.831], [1.538, 4.441, 2.831], [-1.538, 4.441, 2.831], [0.001, 1.773, 4.716], [1.538, 4.438, 4.716], [-1.538, 4.44, 4.716], [1.542, 0.886, 5.348], [-1.54, 0.888, 5.348], [-0.001, 3.547, 5.348], [-1.544, 0.888, 7.229], [1.544, 0.887, 7.229], [0.0, 3.543, 7.229], [-0.0, -0.004, 7.832], [1.538, 2.66, 7.879], [-1.538, 2.661, 7.882], [-4.615, 2.66, 9.693], [1.539, 2.66, 9.778], [-1.538, 2.66, 9.784], [-1.52, 0.87, 10.384], [-3.097, 3.539, 10.384], [0.003, 3.571, 10.385], [0.014, 3.878, 12.25], [-1.258, 0.715, 12.25], [1.25, 0.733, 12.25], [1.96, 4.183, 13.908], [2.644, 1.539, 13.909], [0.013, 2.27, 13.913], [0.001, -0.0, 14.532], [1.542, 2.664, 16.109], [-3.034, 2.687, 16.38], [-0.807, 1.357, 16.381], [-0.769, 3.952, 16.38], [-2.329, 1.323, 18.515], [0.003, 0.0, 18.478], [0.023, 2.649, 18.515], [2.313, 1.36, 18.514], [1.539, 2.666, 20.711], [-0.764, 3.995, 20.696], [-0.773, 1.332, 20.696], [-3.075, 2.672, 20.696], [-2.308, 1.336, 22.896], [0.001, 0.001, 22.88], [-0.001, 2.664, 22.896], [2.311, 1.332, 22.896], [1.537, 2.666, 25.075], [-0.769, 4.0, 25.082], [-0.77, 1.332, 25.082], [-3.08, 2.666, 25.083]]}, "structure_relaxed_in_r2scan": {"lattice_angstrom": [[4.615, 2.664, 0.0], [-4.615, 2.664, 0.0], [1.546, -0.877, 42.21]], "species": ["Os", "Os", "Os", "Os", "Os", "Os", "Os", "Os", "Si", "Si", "Si", "C", "C", "C", "Si", "Si", "Si", "C", "C", "C", "Si", "Si", "Si", "C", "C", "C", "Si", "Si", "Si", "C", "C", "C", "Si", "Si", "Si", "C", "C", "C", "Si", "Si", "Si", "C", "C", "C", "Si", "Si", "Si", "C", "C", "C", "Si", "Si", "Si", "C", "C", "C", "Si", "Si", "Si", "C", "C", "C", "Si", "Si", "Si", "Os", "Os", "Os", "Si", "Os", "Os", "Os", "Os", "Os", "Os", "Os", "Os", "Os", "Os", "Os", "Os", "Os", "Os", "Os", "Os", "Os", "Os", "Os", "Os"], "cartesian_positions_angstrom": [[0.767, 4.881, -14.959], [-1.549, 3.549, -14.962], [0.758, 2.209, -14.962], [3.064, 3.541, -14.97], [-0.008, 3.553, -12.838], [-0.007, 0.944, -12.811], [-2.358, 2.178, -12.805], [2.349, 2.179, -12.804], [3.022, 1.817, -10.424], [-0.0, 1.714, -10.424], [-3.013, 1.811, -10.423], [0.003, 3.556, -9.878], [1.541, 0.892, -9.71], [3.08, 3.556, -9.703], [0.002, 3.554, -7.915], [-3.075, 3.554, -7.854], [3.079, 3.554, -7.851], [0.002, 5.319, -7.243], [1.53, 2.671, -7.243], [-1.527, 2.672, -7.242], [-1.532, 2.669, -5.353], [0.001, -0.007, -5.353], [1.532, 2.669, -5.353], [1.539, 0.889, -4.718], [-1.538, 0.889, -4.719], [0.0, 3.553, -4.708], [1.538, 0.888, -2.831], [-1.538, 0.888, -2.831], [0.0, 3.553, -2.831], [0.0, 1.776, -2.204], [1.538, 4.441, -2.204], [-1.538, 4.441, -2.204], [0.0, 1.776, -0.317], [1.538, 4.441, -0.317], [-1.538, 4.441, -0.317], [-1.538, 2.664, 0.307], [0.0, 0.0, 0.307], [1.538, 2.664, 0.307], [-1.538, 2.664, 2.2], [0.0, 0.0, 2.2], [1.538, 2.664, 2.2], [0.0, 1.776, 2.831], [1.538, 4.441, 2.831], [-1.538, 4.441, 2.831], [0.0, 1.774, 4.715], [1.538, 4.44, 4.715], [-1.538, 4.44, 4.715], [1.542, 0.888, 5.348], [-1.541, 0.889, 5.348], [-0.0, 3.548, 5.348], [-1.543, 0.89, 7.232], [1.544, 0.888, 7.232], [-0.001, 3.544, 7.232], [0.0, -0.002, 7.831], [1.539, 2.662, 7.873], [-1.538, 2.662, 7.884], [-4.615, 2.661, 9.696], [1.539, 2.661, 9.774], [-1.538, 2.661, 9.794], [-1.524, 0.869, 10.384], [-3.097, 3.545, 10.384], [0.007, 3.569, 10.385], [0.048, 3.908, 12.246], [-1.25, 0.661, 12.244], [1.205, 0.745, 12.245], [1.997, 4.171, 13.933], [2.627, 1.511, 13.926], [0.008, 2.296, 13.932], [0.003, -0.006, 14.528], [1.541, 2.663, 16.086], [-3.032, 2.681, 16.375], [-0.808, 1.361, 16.379], [-0.781, 3.955, 16.388], [-2.324, 1.324, 18.523], [0.005, 0.002, 18.47], [0.033, 2.652, 18.516], [2.309, 1.362, 18.524], [1.537, 2.669, 20.669], [-0.774, 3.995, 20.694], [-0.776, 1.335, 20.69], [-3.083, 2.67, 20.689], [-2.295, 1.335, 22.878], [0.01, 0.003, 22.841], [0.014, 2.669, 22.878], [2.314, 1.332, 22.878], [1.529, 2.665, 25.069], [-0.782, 4.007, 25.084], [-0.768, 1.338, 25.087], [-3.092, 2.66, 25.086]]}}], "notes_on_the_results": {"notes": ["the chemical potentials given are in the middle of the range that the two crystals allow; the search could add or remove atoms at those, as if from a reservoir, and the interface energy includes what that gained; had the two crystals been their only source, with pure elements left over, the same cells would give about 2.4 J/m², or less if those elements reacted in turn"]}, "run_times": ["structure search with the learned potential PET-MAD, 3 runs (75 to 190 atoms): 403 to 869 s each on 16 vCPUs (AMD EPYC).", "r²SCAN relaxation in our DFT code, 2 runs (89 to 190 atoms): 71 to 175 s each on 16 vCPUs (AMD EPYC).", "r²SCAN single point in our DFT code (190 atoms): 1,534 s on 16 vCPUs (Intel Xeon).", "r²SCAN single point in our DFT code (89 atoms): 72 s on 16 vCPUs (AMD EPYC)."]}